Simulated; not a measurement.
{"formula": "Li5TlO4", "space_group": "P4_2/nmc", "property": "point defect", "of": {"defect": "F on O's site", "site": ["O", "8g", 0.25, 0.1338, 0.9117]}, "method": {"name": "r²SCAN supercell at one k-point, searched from several starting structures in PBEsol, corrected for its size, and set against HSE06's band edges", "program": "VASP 6.6.1, with our DFT code for the band edges and the permittivity, and pydefect 0.10.1 for the correction"}, "notes": ["Charges from +1 to −1 were calculated, in a supercell of 160 atoms whose images lie 9.4 Å apart. There, at one mean-value k-point, away from Γ, VASP relaxed twelve defect structures with PBEsol, and then, with r²SCAN, the best at each charge that the defect held. A relaxation stops, often at its first step in the second functional, once it is predicted to gain under 4 meV more in the first or 8 meV in the second, and that gain is counted. One that runs out of steps may have up to 50 meV left. The size correction (after Kumagai and Oba) uses a static permittivity of 9.1 to 12.4 by axis. Of three sites it is on the one that is lowest at a charge of +1, by 0.13 and 0.19 eV in PBEsol. Its other charges were started only there, and on another site its levels may differ.", "Only the nearest neighbours are listed, so longer bonds may be left out. In such a compound of Tl, HSE06's gap may be too wide as well as too narrow, and the levels' depths err with it. The edges' error also passes into the formation energies of charged states, and of those with a shallow or localised carrier.", "The remaining notes are on the crystal's structure and ground state.", "The gap in r²SCAN is typically 20 to 30% too narrow, by our tests."], "caution": "Some of these results are doubtful; see the notes after them.", "values": {"host_band_gap_eV": 3.3, "stable_charges": [1, 0], "further_charges_may_be_stable": true, "transition_levels": [{"charges": "+1/0", "above_valence_band_eV": null, "below_conduction_band_eV": null}], "formation_energy_with_fermi_level_at_valence_band_top_eV": {"+1": -1.34, "0": null}, "formation_energy_with_fermi_level_in_mid_gap_eV": 0.31, "growth_for_these_energies": {"favours_the_defect": "most", "chemical_potentials_from_elements_at_0_K_eV": {"F": -4.04, "O": -1.35}, "in_equilibrium_with": ["solid Li₂O from the Materials Project", "solid LiF from the Materials Project", "solid Tl₂O from the Materials Project"]}, "unpaired_electrons": {"+1": 0, "0": 1}}, "structure": {"origin_choice": 2, "cell": {"a": 13.197, "c": 4.707}, "sites": [["Li", "2a", 0.75, 0.25, 0.75], ["Li", "2b", 0.75, 0.25, 0.25], ["Li", "4d", 0.25, 0.25, 0.1543], ["Li", "8f", -0.0113, 0.0113, 0.25], ["Li", "8f", 0.1204, 0.8796, 0.25], ["Li", "16h", 0.11, 0.1413, 0.6849], ["Tl", "8g", 0.25, 0.5231, 0.7113], ["O", "8g", 0.25, 0.1338, 0.9117], ["O", "8g", 0.25, 0.6359, 0.0238], ["O", "16h", 0.0101, 0.1143, 0.9699]], "relaxed_in": "r²SCAN", "starting_structure": "a measured one from the Crystallography Open Database"}, "ground_state": {"method": "r²SCAN", "program": "our DFT code", "energy_above_hull_meV_per_atom": 0, "magnetic_order": "none"}, "notes_on_the_results": {"notes": ["Aligned by the mean electrostatic potential, HSE06's valence-band top lies 0.77 eV below r²SCAN's, and its conduction-band bottom 0.30 eV above r²SCAN's, whose gap is 2.24 eV with the supercell's settings. These values leave out spin–orbit coupling, which hardly changes the ground state's gap. Unless it is said below, a deep level stays put while those edges move, so its depth changes by that edge's shift.", "It isn't known whether the defect can turn negative.", "At a charge of +1, it has 6 Li at 1.91 to 2.27 Å, where O had 6 Li at 1.91 to 2.14 Å and 1 Tl at 2.28 Å (of which 1 Tl is now 2.86 Å away). At a charge of 0 the defect has the localised electron. 30% of its orbital is on one Tl, with 53% in all on three O nearby. The Tl's 3 bonds to O, of 2.08 to 2.14 Å, lengthen by 0.13 Å. The Tl moves 0.27 Å relative to those neighbours.", "The following capture's numbers are only for information, and aren't settled, since the energy of one of its two charges isn't. At a charge of 0 the defect can capture a hole from the valence-band top, which frees 2.59 eV. The atoms then move, by 4.3 amu^½ Å in mass-weighted distance, and give 1.01 eV to phonons, so the emission peaks at 1.58 eV. Of that relaxation, 0.28 eV is the correction for the cell's size, mostly for the ions' polarisation beyond it. The motion and its forces are only those within the cell. By the forces that set off that motion, the phonons' mean energy is 63 meV, and so the Huang–Rhys factor is 16. That makes the band 0.59 eV wide at half its height in the cold, and 0.65 eV at 300 K. The two states' parabolas cross 0.61 eV up, which is the classical barrier to capture without light. Any error in HSE06's gap passes into these energies.", "At a charge of −1 the extra electrons spread widely from each of the search's usual starting structures that settled in PBEsol, whose conduction band lies too low. So four distorted starting structures were relaxed again at a k-point where that band lies 0.53 eV higher. None gave a settled structure with those electrons localised in the gap. A DX centre isn't ruled out.", "At a charge of 0 the electron is loosely trapped. In our tests such ones came out up to 1.1 eV deeper than in HSE06, so that charge's energy and levels aren't settled.", "These numbers aren't settled, and are only for information. With the Fermi level at the valence-band top, the formation energy came out at 1.25 eV at a charge of 0. A localised carrier's energy is from an orbital of the distorted cell without it, and moves with its band edge from r²SCAN to HSE06. Counted from the valence-band top, the runs put the level (+1/0) at 2.58 eV.", "F₂ and O₂ are taken as no richer than at 1000 K and 1 bar, and all else is at 0 K. With the Fermi level less than 1.34 eV above the valence-band top its energy is below zero, so it would form until it had pushed the Fermi level back."], "on_the_method": {"known_error": "Twenty donors' levels were 0.15 eV from measured ones on average, but the seven deeper than 0.1 eV were 0.4 off and the worst 1.4; formation energies were 0.5 eV off for Schottky and Frenkel pairs, nearly all in halides, and a like calculation of neutral oxygen vacancies was 0.8 eV off."}}, "run_times": {"this_property": ["Our DFT code, HSE06 single point with band energies (80 atoms, 12 k-points, bands at 2 k-points): 6.7 min on 32 vCPUs (Intel Xeon).", "Our DFT code, r²SCAN single point with band energies (80 atoms, 32 k-points, bands at 4 k-points): 31 s on 16 vCPUs (Intel Xeon).", "Our DFT code, r²SCAN DFPT Γ-point phonons, permittivity and Born charges with their ground state (80 atoms, 16 k-points, further k-points of its own for the field's response): 6.9 min on 16 vCPUs (Intel Xeon).", "pydefect, finite-size charge corrections, 14 runs: 2 to 15 s each on 4 vCPUs, summing to 63 s.", "Its runs, timed or not, include those on the perfect crystal, and any on an element, but not those behind its hull of competing phases."]}}